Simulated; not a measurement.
{"formula": "BaTa4O6", "space_group": "P4/mmm", "property": "orbital make-up of the electronic states", "method": {"name": "r²SCAN, with Löwdin's projections of the states", "program": "our DFT code", "known_error": "In our tests on 61 crystals, our DFT code and VASP agreed within 0.05 eV on a centre and 1 point on a share nine times in ten, but another choice of orbitals often changes a share by 10 to 60% of itself, and typically moves a centre by 0.1 eV, or by 0.3 for an early metal's d and 0.7 for a metal's p."}, "notes": ["Our DFT code projects the states on free atoms' orbitals, made orthogonal by Löwdin's method, and our own script averages over energy, so counts and shares are approximate.", "A shell's centre is the mean energy of the middle 80% of its filled states, over all its element's atoms, and its marks are the means around their 10% and 90% points. Its count includes its share of the bonds, so a formally empty shell has one too.", "What a shell has below the lowest energy that is counted, as in the 2s bands of N, O and F, is left out, so its count can be short.", "Energies are from the Fermi level, and states are counted down to −12 eV, or −17 for Ba 5p. A shell may have gaps between its marks, so its centre is a mean and needn't be a level. Weight in a distant band can pull a mark far out, and the centre too.", "Densities of states are of both spins, and are converged to about 5%, except beside narrow peaks and in dips. Those at the Fermi level are averaged over about 0.1 eV, so beside a steep edge they take in its tail.", "The rest of the states lies in shells that aren't named, such as most elements' outer s, or in no orbital, as between the atoms. Most metals' empty p shells aren't projected on, so their neighbours' counts and shares take in part of that weight.", "The empty d shell of Ba is projected on for the shares, and not for the counts.", "The d shell of Ba is wide enough to take in part of the neighbours' states, so its weight at the Fermi level can be too high.", "These states are calculated without spin–orbit coupling, which would split Ba 5p and Ta 5d."], "structure": {"cell": {"a": 4.182, "c": 8.185}, "sites": [["Ba", "1a", 0, 0, 0], ["Ta", "2e", 0, 0.5, 0.5], ["Ta", "2h", 0.5, 0.5, 0.2553], ["O", "1b", 0, 0, 0.5], ["O", "1c", 0.5, 0.5, 0], ["O", "4i", 0, 0.5, 0.2411]], "relaxed_in": "r²SCAN", "starting_structure": "a calculated one from the Alexandria database"}, "values": {"filled_shells": {"Ba 5p": {"electrons_per_atom": 5.9, "centre_eV": -13.92, "lower_mark_eV": -14.1, "upper_mark_eV": -12.5}, "Ta 5d": {"electrons_per_atom": 3.3, "centre_eV": -3.98, "lower_mark_eV": -8.2, "upper_mark_eV": -0.8}, "O 2p": {"electrons_per_atom": 4.9, "centre_eV": -6.4, "lower_mark_eV": -8.4, "upper_mark_eV": -4.3}}, "states_at_the_fermi_level_per_eV_per_atom": 0.17, "mean_states_per_eV_per_atom_in_ranges_from_the_fermi_level": {"−1.5 to 0 eV": 0.21, "−0.3 to 0 eV": 0.18, "0 to 0.3 eV": 0.18, "0 to 1.5 eV": 0.29}, "shares_at_the_fermi_level_percent": {"Ta 5d": 83, "O 2p": 11, "Ba 5d": 2, "the rest": 4}, "states_at_the_fermi_level_per_eV_per_atom_of_its_element": {"Ba 5d": 0.029, "Ta 5d": 0.4, "O 2p": 0.035}}, "ground_state": {"method": "r²SCAN", "program": "our DFT code", "energy_above_hull_meV_per_atom": 18, "magnetic_order": "none"}, "notes_on_the_results": {"notes": ["Within 1.5 eV of the Fermi level the density of states, per eV and atom and averaged over about 0.1 eV, is highest (0.58) at the upper end of that range. Within 1.5 eV of the Fermi level it is lowest (0.11) at −0.95 eV."]}, "run_times": {"this_property": ["Our DFT code, r²SCAN single point with density of states, 2 runs (11 atoms, 405 k-points, 2,048-point k-mesh for the density of states): 13 to 20 s each on 16 vCPUs.", "Of these, the runs added for the analysis of the shells (methods run: r²SCAN) used 5.3 vCPU-minutes.", "Of these, the runs added for the analysis of the Fermi level (methods run: r²SCAN) used 3.5 vCPU-minutes.", "A calculation may also rest on runs that weren't added for it."]}}